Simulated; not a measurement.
{"formula": "La10Sn3P3", "space_group": "P-62m", "property": "Mössbauer parameters", "of": {"nucleus": "119Sn"}, "method": {"name": "r²SCAN", "program": "dft", "known_error": "In our tests its isomer shifts missed 27 measured ones by 0.12 mm/s on average, and its splittings were typically a quarter off, and too large for tin(II)."}, "notes": ["The parameters are for atoms at rest. Velocities are for the γ ray of 23.87 keV. The splitting has the sign of eQVzz, for the excited level's tabulated quadrupole moment Q of −132 mb (Stone, IAEA, INDC(NDS)-0833, 2021).", "The isomer shift is against CaSnO₃ or SnO₂, from the density at the nucleus by a straight line that is fitted to the measured shifts of 27 sites. How well it ranks similar crystals hasn't been tested.", "Spin–orbit coupling is left out, which can move the gradients at and beside Sn. In our tests it moved some heavy elements' by next to nothing, and Bi's in Bi₂Se₃ by over half."], "structure": {"cell": {"a": 9.209, "c": 6.724}, "sites": [["La", "3f", 0.2547, 0, 0], ["La", "3g", 0.7513, 0, 0.5], ["La", "4h", "1/3", "2/3", 0.2776], ["Sn", "3f", 0.6102, 0, 0], ["P", "3g", 0.3734, 0, 0.5]], "relaxed_in": "r²SCAN", "starting_structure": "a guess, made by putting other elements into a known structure and scaling its cell"}, "values": {"sites": {"Sn": {"isomer_shift_mm_per_s": 1.9, "quadrupole_splitting_mm_per_s": -0.5, "Vzz_1e21_V_per_m2": 5.96, "asymmetry": 0.16, "Vzz_axis": "along c"}}}, "ground_state": {"method": "r²SCAN", "program": "dft", "energy_above_hull_meV_per_atom": 123, "magnetic_order": "none"}, "notes_on_the_results": {"notes": ["By Löwdin's projections, Sn's valence shell holds 1.36 s and 3.15 p electrons, of which the p orbital along the axis of Vzz holds 1.05 electrons, and the two across it 1.05 each on average. These counts move charge from anions to cations, so they compare only between sites with like neighbours, and to about 0.03 electron. In our tests an imbalance of under 0.2 electron followed the gradient poorly. In a few test crystals an s electron was worth about +3.6 mm/s of shift, and a p electron −0.4."]}, "run_times": {"this_property": ["r²SCAN single point with electric field gradients, 2 runs (16 atoms): 21 s (288 k-points) and 31 s (490 k-points) on 16 vCPUs (AMD EPYC).", "r²SCAN single point (16 atoms, 288 k-points): 37 s on 16 vCPUs (AMD EPYC).", "Together these used 24 vCPU-minutes."]}}